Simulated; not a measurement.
{"formula": "Cr(O2)F2", "space_group": "C2/m", "property": "effective masses", "method": {"name": "r²SCAN+rVV10 without spin–orbit coupling or phonons, as the bare bands' conductivity masses, averaged over each edge's carriers at 300 K", "program": "The DFT code and BoltzTraP2 26.3.1", "known_error": "We have no test on magnets, whose masses depend strongly on the functional."}, "notes": ["The layers lie in the bc plane.", "A carrier's mass is the harmonic mean over directions.", "The distance to the next band is the least at one k-point, among the states within 0.1 eV of the edge.", "The moments are held in their order, which a real crystal may have lost at 300 K. Another order, even of nearly the same energy, can halve or double a heavy mass.", "Values are capped at 50 mₑ. A heavier mass is only rough, and the interpolation's noise can make it far too light.", "The remaining notes are on the crystal's structure and ground state.", "Without a U, the gap in r²SCAN+rVV10 of a compound with moments on an open d shell can be several times too narrow.", "r²SCAN+rVV10 can choose the wrong magnetic order, or give one to a crystal that really has none."], "caution": "Some of these results are doubtful; see the notes after them.", "structure": {"cell": {"a": 9.611, "b": 2.944, "c": 4.541, "beta": 110.57}, "sites": [["Cr", "2a", 0, 0, 0], ["O", "4i", 0.057, 0, 0.4523], ["F", "4i", 0.3671, 0, 0.9688]], "relaxed_in": "r²SCAN+rVV10", "starting_structure": "a calculated one from the Alexandria database"}, "values": {"electron_mass_mₑ": 1.6, "electron_masses_by_direction_mₑ": {"along c": 0.65, "along b": 3.0, "normal to the bc plane": "over 50"}, "electron_mass_within_layers_mₑ": 1.1, "electron_density_of_states_mass_mₑ": 4.9, "effective_density_of_conduction_states_at_300_K_per_cm3": 2.7e+20, "distance_to_the_next_conduction_band_of_its_spin_eV": 1.71, "hole_mass_mₑ": 1.1, "hole_masses_by_direction_mₑ": {"along c": 0.36, "normal to the bc plane": 18, "along b": "over 50"}, "hole_mass_within_layers_mₑ": 0.72, "hole_density_of_states_mass_mₑ": 5.6, "effective_density_of_valence_states_at_300_K_per_cm3": 3.3e+20, "distance_to_the_next_valence_band_of_its_spin_eV": 0.39}, "ground_state": {"method": "r²SCAN+rVV10", "program": "dft", "energy_above_hull_meV_per_atom": 207, "magnetic_order": "antiferromagnetic"}, "notes_on_the_results": {"notes": ["Electrons: 0.65 mₑ along c, 3.00 along b and 1200 normal to the bc plane, with a harmonic mean of 1.59. Within the layers the mass runs from 0.65 mₑ along c to 3.00 along b, with a harmonic mean of 1.06. Their density-of-states mass, with all bands and valleys, is 4.86 mₑ. At the edge's own wavevector, the next band of its spin lies 1.93 eV higher. Among the states within 0.1 eV of the edge, that vertical distance falls to about 1.71 eV.", "Holes: 0.36 mₑ along c, 18.3 normal to the bc plane and 89 along b, with a harmonic mean of 1.05. Within the layers the mass runs from 0.36 mₑ along c to 89 along b, with a harmonic mean of 0.72, or 0.71 with the heavier counted as 50. Their density-of-states mass, with all bands and valleys, is 5.58 mₑ. At the edge's own wavevector, the next band of its spin lies 0.52 eV lower. Among the states within 0.1 eV of the edge, that vertical distance falls to about 0.39 eV.", "The gap of these bands, 1.03 eV, is well under HSE06's, 2.73, but HSE06 can overstate the gaps of such compounds, so either may be the nearer.", "The magnetic cell is twice as large as the crystal's primitive cell. That folds the bands, so the next band can be the same one, brought from another wavevector.", "The remaining notes are on the crystal's structure and ground state.", "The crystal's relaxation began in space group P-1 with 5 atoms in the primitive cell, and ended within 0.03 Å of the higher symmetry of space group C2/m.", "Another structure of this formula, a measured one (COD 4339750) in space group P2_1/c, lies 92 meV per atom below the crystal."]}, "run_times": {"this_property": ["r²SCAN+rVV10 single point with band energies, 5 runs (10 atoms, 300 k-points, spin-polarised): from 36 s (bands at 320 k-points) to 99 s (bands at 218 k-points) on 4 vCPUs (Intel Xeon), summing to 5.0 min.", "BoltzTraP2, band interpolation and Boltzmann transport (10 atoms, 6 bands, 728 irreducible k-points): 17 s on 4 vCPUs (AMD EPYC).", "Together these used 21 vCPU-minutes."]}}